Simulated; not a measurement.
{"formula": "BaZnF4", "space_group": "Cmc2_1", "property": "point defect", "of": {"defect": "Al on Zn's site"}, "method": {"name": "r²SCAN supercell at one k-point, searched from several starting structures in PBEsol, corrected for its size, and set against HSE06's band edges", "program": "VASP 6.6.1, with our DFT code for the band edges and the permittivity, and pydefect 0.10.1 for the correction"}, "notes": ["Charges from +1 to −1 were calculated, in a supercell of 48 atoms whose images lie 9.5 Å apart. There, at one mean-value k-point, away from Γ, VASP relaxed eleven defect structures with PBEsol, and then, with r²SCAN, the best at each charge that the defect held. A relaxation stops, often at its first step in the second functional, once it is predicted to gain under 4 meV more in the first or 8 meV in the second, and that gain is counted. One that runs out of steps may have up to 50 meV left. The size correction (after Kumagai and Oba) uses a static permittivity of 9.7 to 16.3 by axis.", "Only the nearest neighbours are listed, so longer bonds may be left out.", "The remaining notes are on the crystal's structure and ground state.", "The gap of a halide in r²SCAN is typically 25 to 35% too narrow, by our tests."], "caution": "Some of these results are doubtful; see the notes after them.", "values": {"stable_charges": null, "transition_levels": null, "formation_energy_with_fermi_level_at_valence_band_top_eV": null, "formation_energy_with_fermi_level_in_mid_gap_eV": null}, "structure": {"cell": {"a": 4.212, "b": 14.497, "c": 5.823}, "sites": [["Ba", "4a", 0, 0.1463, 0], ["Zn", "4a", 0, 0.4122, 0.0375], ["F", "4a", 0, 0.0777, 0.5483], ["F", "4a", 0, 0.3012, 0.2394], ["F", "4a", 0, 0.3312, 0.767], ["F", "4a", 0, 0.4718, 0.3615]], "relaxed_in": "r²SCAN", "starting_structure": "a measured one from the Crystallography Open Database"}, "ground_state": {"method": "r²SCAN", "program": "our DFT code", "energy_above_hull_meV_per_atom": 2, "magnetic_order": "none"}, "notes_on_the_results": {"notes": ["The band edges are HSE06's, by our DFT code, 7.1 eV apart. Aligned by the mean electrostatic potential, HSE06's valence-band top lies 1.31 eV below r²SCAN's, and its conduction-band bottom 0.45 eV above r²SCAN's, whose gap is 5.37 eV with the supercell's settings. Unless it is said below, a deep level stays put while those edges move, so its depth changes by that edge's shift.", "The defect's levels aren't settled, since at a charge of −1 the whole cell rearranged. Started from the same rearrangement, the perfect supercell gains nothing that matters in PBEsol, so the rearrangement is the defect's own, and reaches too far for this cell.", "The study goes on without counting those runs of the defect, so none of the numbers below is settled. As the Fermi level rises through the gap, the defect's charge goes from +1 to 0. (+1/0) lies 6.02 eV above the valence-band top and 1.12 eV below the conduction-band bottom: its electron traps itself on a single Zn (one with 5 F neighbours). That comes from the closed shell's own orbital, counted from the band edge, which avoids the self-interaction that spreads such a carrier. This level moves with that edge, so HSE06's shift is no part of its depth.", "At a charge of +1, it has 6 F at 1.78 to 1.86 Å, where Zn had 6 F at 1.96 to 2.11 Å. At a charge of 0 the defect has the trapped electron. 56% of its orbital is on one Zn, with 16% in all on two F nearby. The Zn's 5 bonds to F, of 1.95 to 2.06 Å, lengthen by between 0.09 and 0.51 Å. The Zn moves 0.37 Å relative to those neighbours.", "Formation energy, not settled: −0.80 eV with the Fermi level in mid-gap (−4.37 eV at the valence-band top and 1.64 eV at the conduction-band bottom), under the conditions of growth that favour the defect most, with chemical potentials, counted from the elements at 0 K, of −4.22 eV for Al and 0.00 eV for Zn, in equilibrium with elemental Zn, solid BaF₂ from the Materials Project, solid Ba₆Zn₇F₂₆ from the Materials Project and solid Ba₃Al₂F₁₂ from the Materials Project. Where the energy is below zero, the defect would form until it had moved the Fermi level. These energies put the crystal 2 meV per atom above its competing phases of other formulas, which is within the functional's error, so it is taken as level with them, which narrows the chemical potentials' range or fixes them.", "At a charge of 0 the defect can capture a hole from the valence-band top, which frees 6.02 eV. Its luminescence isn't settled, since its levels aren't, so these numbers are only for information. The atoms then move, by 8.8 amu^½ Å in mass-weighted distance, and give 2.67 eV to phonons, so the emission peaks at 3.35 eV. Of that relaxation, 0.55 eV is the correction for the cell's size, mostly for the ions' polarisation beyond it. The motion and its forces are only those within the cell. By the forces that set off that motion, the phonons' mean energy is 32 meV, and so the Huang–Rhys factor is 83. That makes the band 0.69 eV wide at half its height in the cold, and 0.93 eV at 300 K. The two states' parabolas cross 1.0 eV up, which is the classical barrier to capture without light. Any error in HSE06's gap passes into these energies.", "At a charge of −1 at least one starting structure didn't settle, or rearranged the whole cell, and is left out. At a charge of −1 the extra electrons spread widely from each of the search's usual starting structures that settled in PBEsol, whose conduction band lies too low. So four distorted starting structures were relaxed again at a k-point where that band lies 0.70 eV higher. The lowest structure that kept those electrons localised is the best at that charge back at the usual k-point, but its distortion reaches too far for this cell. A DX centre isn't ruled out.", "These further numbers aren't settled. A state at a charge of −1 isn't counted, since the whole cell rearranged. If it is counted, then by r²SCAN's own states, at +1 and −1, without the trapped one, (+1/−1) lies 0.85 eV below the conduction-band bottom."], "on_the_method": {"known_error": "Twenty donors' levels were 0.15 eV from measured ones on average, but the seven deeper than 0.1 eV were 0.4 off and the worst 1.4; formation energies were 0.5 eV off for Schottky and Frenkel pairs, nearly all in halides, and a like calculation of neutral oxygen vacancies was 0.8 eV off."}}, "run_times": {"this_property": ["Our DFT code, r²SCAN single point (12 atoms, 48 k-points): 11 s on 4 vCPUs (AMD EPYC).", "Our DFT code, HSE06 single point with band energies (12 atoms, 36 k-points, bands at 3 k-points): 51 s on 16 vCPUs (AMD EPYC).", "Our DFT code, r²SCAN single point with band energies (12 atoms, 135 k-points, bands at 4 k-points): 13 s on 4 vCPUs (AMD EPYC).", "Our DFT code, r²SCAN DFPT Γ-point phonons, permittivity and Born charges with their ground state (12 atoms, 48 k-points, further k-points of its own for the field's response): 24 s on 16 vCPUs (AMD EPYC).", "pydefect, finite-size charge corrections, 19 runs: 2 to 3 s each on 4 vCPUs (AMD EPYC), summing to 39 s.", "Its runs, timed or not, include those on the perfect crystal, and any on an element, but not those behind its hull of competing phases."]}}